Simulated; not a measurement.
{"material": "amorphous Ta₀.₉Si₀.₁O₂.₄₅ on Si", "family": "amorphous insulators on silicon, germanium and other cubic channels", "design": {"channel": "Si", "host": "Ta", "guest": "Si", "share": 0.1, "nitrogen": 0}, "what": "one cell of amorphous Ta₀.₉Si₀.₁O₂.₄₅", "formula": "Ta26O71Si3", "method": "Quenched from the melt with the learned potential PET-MAD, which also gave the vibrations, and relaxed with its cell in r²SCAN (our DFT code). The gap with vibrations is from one snapshot, so its difference from the gap at rest is noisy. A gap is at Γ. It passes over one filled level for every 20 anions, and up to as many empty ones that are spread over fewer than ten atoms. The optical permittivity is from r²SCAN in VASP.", "check_against_measurements": {"summary": "This method failed its check, against internal photoemission from one group on 12 channels and photoemission from seven groups on silicon. Between channels, a change in the insulator's conduction edge over the channel's valence edge was 0.68 eV off (root mean square), where 0.5 was allowed and predicting no change gives 0.70. A change of insulator was 0.69 eV off for electrons, against 0.64, and 0.87 for holes, against 0.92. Without silica, both were about twice as far off as predicting no change. Against internal photoemission, the conduction edges of insulators other than silica lay 0.5 eV too low on silicon, on average, and 0.5 eV too high on germanium. Barriers for holes were 0.7 eV too high on average, and Al₂O₃'s and HfO₂'s on silicon 0.9 to 2.3 eV too high. Nine of the alloy channels weren't compared, SiGe among them. The channel's gap, which the barrier for electrons subtracts, is unchecked, as are the density, the permittivity and the bonds.", "properties": {}}, "caveats": ["By our own rule, a cell is partly crystallised if its cations' strongest Bragg peak is over half a perfect crystal's. Glassy ones have 0.15 to 0.4 of it, and some lie between.", "The hybrid's gaps of these glasses can miss those of real films by about 2 eV either way. Silica's is 9.9 eV against a measured 8.9 (Afanas'ev and Stesmans, 2000)."], "quench_ps": 14.1, "partly_crystallised": false, "density_g_cm3": 6.04, "optical_permittivity_zz": 3.466, "gap_ev": {"r2scan": 4.043, "hse06": 5.11, "dielectric_dependent_pbe0": 6.24, "dielectric_dependent_pbe0_with_vibrations": 5.895}, "cations": {"Si": {"anions_around": 4.0, "median_bond_angstrom": 1.636}, "Ta": {"anions_around": 5.5, "median_bond_angstrom": 1.943}}, "largest_force_left_ev_angstrom": 0.042, "structure_from_learned_potential": {"lattice_angstrom": [[11.718, 0.0, 0.0], [0.0, 11.718, 0.0], [0.0, 0.0, 11.718]], "sites_fractional": [["O", 0.595, 0.2542, 0.2985], ["Ta", 0.2028, 0.2076, 0.2342], ["Ta", 0.6824, 0.0216, 0.8134], ["Ta", 0.7381, 0.7994, 0.2923], ["O", 0.4188, 0.9002, 0.9829], ["O", 0.8084, 0.4145, 0.2846], ["O", 0.3483, 0.4604, 0.3021], ["Ta", 0.012, 0.9596, 0.255], ["Ta", 0.7615, 0.7986, 0.0125], ["O", 0.7299, 0.6413, 0.9727], ["O", 0.1078, 0.6063, 0.105], ["O", 0.0764, 0.8485, 0.1703], ["Ta", 0.4777, 0.5655, 0.7019], ["Ta", 0.4072, 0.019, 0.0993], ["O", 0.8947, 0.5464, 0.7861], ["O", 0.7272, 0.8712, 0.8729], ["O", 0.9165, 0.7921, 0.0279], ["O", 0.2275, 0.04, 0.4986], ["Ta", 0.926, 0.8021, 0.5546], ["O", 0.1195, 0.488, 0.8445], ["Ta", 0.6122, 0.0845, 0.3205], ["Si", 0.357, 0.7713, 0.2836], ["O", 0.4495, 0.7034, 0.3604], ["O", 0.4332, 0.0509, 0.6126], ["O", 0.6046, 0.47, 0.1093], ["O", 0.801, 0.529, 0.523], ["O", 0.5318, 0.9583, 0.7971], ["O", 0.282, 0.0605, 0.1889], ["O", 0.7581, 0.1008, 0.2546], ["Ta", 0.7948, 0.0963, 0.0952], ["O", 0.2809, 0.451, 0.0464], ["O", 0.6333, 0.3851, 0.9129], ["Ta", 0.8645, 0.5351, 0.3773], ["O", 0.681, 0.7541, 0.1541], ["O", 0.0563, 0.8633, 0.6185], ["O", 0.3087, 0.8718, 0.622], ["O", 0.4077, 0.8567, 0.1853], ["Ta", 0.5987, 0.548, 0.9654], ["O", 0.4504, 0.0727, 0.3748], ["O", 0.7627, 0.1014, 0.9276], ["O", 0.1471, 0.3704, 0.2294], ["O", 0.8661, 0.896, 0.2716], ["Ta", 0.1125, 0.5777, 0.4962], ["O", 0.0835, 0.1103, 0.2811], ["O", 0.6326, 0.9189, 0.3215], ["O", 0.414, 0.2788, 0.5311], ["Ta", 0.3641, 0.1263, 0.492], ["O", 0.3208, 0.3404, 0.8648], ["O", 0.8075, 0.8954, 0.4896], ["Si", 0.7023, 0.9681, 0.547], ["O", 0.6772, 0.7064, 0.4119], ["O", 0.7576, 0.393, 0.6931], ["O", 0.1639, 0.5892, 0.3331], ["O", 0.5424, 0.0663, 0.1631], ["O", 0.943, 0.057, 0.1194], ["O", 0.2067, 0.4432, 0.5205], ["O", 0.6683, 0.0811, 0.4781], ["O", 0.0499, 0.9057, 0.4064], ["O", 0.3547, 0.2701, 0.1678], ["Ta", 0.3389, 0.3981, 0.4494], ["O", 0.6207, 0.1693, 0.763], ["O", 0.3168, 0.543, 0.7172], ["O", 0.1962, 0.7104, 0.5164], ["O", 0.2939, 0.6481, 0.9376], ["O", 0.6097, 0.5945, 0.5897], ["Ta", 0.3063, 0.2736, 0.0167], ["Ta", 0.0777, 0.741, 0.0293], ["Ta", 0.6332, 0.3282, 0.767], ["O", 0.0617, 0.588, 0.6543], ["O", 0.9687, 0.6808, 0.4641], ["Ta", 0.366, 0.7563, 0.0359], ["O", 0.4286, 0.5213, 0.52], ["O", 0.2749, 0.8455, 0.3644], ["Ta", 0.6728, 0.3638, 0.2131], ["O", 0.0478, 0.6906, 0.874], ["Ta", 0.5555, 0.6016, 0.4307], ["O", 0.5152, 0.3976, 0.6941], ["O", 0.8345, 0.7208, 0.6561], ["Ta", 0.1911, 0.8769, 0.5048], ["O", 0.756, 0.001, 0.6727], ["O", 0.1665, 0.2216, 0.0612], ["Ta", 0.2799, 0.4982, 0.8721], ["O", 0.0032, 0.4739, 0.4153], ["O", 0.7348, 0.948, 0.0821], ["O", 0.6037, 0.4859, 0.3418], ["O", 0.4692, 0.7314, 0.7095], ["O", 0.5049, 0.673, 0.021], ["O", 0.591, 0.886, 0.5683], ["Ta", 0.2168, 0.5117, 0.2041], ["O", 0.8481, 0.6605, 0.2817], ["O", 0.3877, 0.1332, 0.9848], ["O", 0.6439, 0.5754, 0.788], ["Ta", 0.7694, 0.5628, 0.6818], ["Ta", 0.4631, 0.8911, 0.6676], ["Si", 0.0303, 0.5804, 0.7898], ["O", 0.4609, 0.5282, 0.8679], ["O", 0.2096, 0.8249, 0.0096], ["O", 0.3135, 0.6769, 0.1844], ["O", 0.2689, 0.2451, 0.3826], ["O", 0.7418, 0.2628, 0.1103]]}, "structure_after_r2scan": {"lattice_angstrom": [[12.048, 0.038, -0.221], [0.038, 11.45, -0.173], [-0.221, -0.173, 11.813]], "sites_fractional": [["O", 0.5918, 0.2479, 0.3093], ["Ta", 0.2093, 0.2089, 0.2234], ["Ta", 0.6731, 0.014, 0.8162], ["Ta", 0.7517, 0.7948, 0.2939], ["O", 0.4188, 0.895, 0.9874], ["O", 0.782, 0.4288, 0.2956], ["O", 0.3382, 0.4724, 0.3043], ["Ta", 0.0074, 0.9722, 0.2477], ["Ta", 0.7635, 0.7904, 0.0122], ["O", 0.727, 0.6285, 0.9769], ["O", 0.1101, 0.6121, 0.0966], ["O", 0.065, 0.8632, 0.1542], ["Ta", 0.4865, 0.5642, 0.6984], ["Ta", 0.413, 0.0204, 0.1003], ["O", 0.9087, 0.5378, 0.7862], ["O", 0.7156, 0.8617, 0.8768], ["O", 0.9147, 0.7839, 0.0142], ["O", 0.233, 0.0506, 0.4978], ["Ta", 0.9183, 0.8047, 0.5779], ["O", 0.132, 0.4857, 0.8305], ["Ta", 0.612, 0.0762, 0.3285], ["Si", 0.3634, 0.777, 0.2882], ["O", 0.4608, 0.7161, 0.3663], ["O", 0.4397, 0.0533, 0.6036], ["O", 0.5873, 0.4642, 0.1114], ["O", 0.81, 0.5297, 0.5401], ["O", 0.5237, 0.9608, 0.7968], ["O", 0.2884, 0.0614, 0.1844], ["O", 0.7529, 0.0984, 0.2663], ["Ta", 0.7773, 0.0976, 0.107], ["O", 0.2794, 0.454, 0.0424], ["O", 0.6327, 0.3776, 0.9148], ["Ta", 0.8521, 0.549, 0.3853], ["O", 0.6958, 0.7443, 0.1565], ["O", 0.0527, 0.8807, 0.6066], ["O", 0.3076, 0.8759, 0.6185], ["O", 0.4106, 0.8601, 0.1912], ["Ta", 0.5951, 0.5409, 0.9694], ["O", 0.453, 0.0685, 0.3714], ["O", 0.7365, 0.0977, 0.9397], ["O", 0.1498, 0.3718, 0.2165], ["O", 0.8698, 0.9006, 0.2776], ["Ta", 0.1034, 0.5786, 0.4884], ["O", 0.0887, 0.1209, 0.2671], ["O", 0.6383, 0.907, 0.3254], ["O", 0.4101, 0.2854, 0.5316], ["Ta", 0.3679, 0.1299, 0.4848], ["O", 0.3307, 0.3368, 0.8633], ["O", 0.7992, 0.882, 0.4953], ["Si", 0.6967, 0.957, 0.554], ["O", 0.6992, 0.6729, 0.3978], ["O", 0.7626, 0.3861, 0.7012], ["O", 0.1461, 0.5893, 0.3256], ["O", 0.5502, 0.0601, 0.1653], ["O", 0.9259, 0.0731, 0.1249], ["O", 0.2063, 0.4504, 0.511], ["O", 0.667, 0.0734, 0.4864], ["O", 0.068, 0.9232, 0.3891], ["O", 0.3599, 0.2771, 0.1669], ["Ta", 0.3379, 0.4065, 0.4476], ["O", 0.628, 0.164, 0.7513], ["O", 0.3269, 0.536, 0.7109], ["O", 0.1813, 0.7166, 0.5093], ["O", 0.3016, 0.649, 0.931], ["O", 0.6158, 0.5951, 0.5899], ["Ta", 0.312, 0.2794, 0.0159], ["Ta", 0.079, 0.7463, 0.0213], ["Ta", 0.6381, 0.3256, 0.7656], ["O", 0.0615, 0.5897, 0.6477], ["O", 0.9562, 0.6915, 0.4752], ["Ta", 0.3674, 0.7519, 0.042], ["O", 0.4305, 0.5313, 0.5208], ["O", 0.2806, 0.8454, 0.37], ["Ta", 0.6527, 0.3652, 0.2243], ["O", 0.0572, 0.6942, 0.8643], ["Ta", 0.5573, 0.6044, 0.4349], ["O", 0.5232, 0.3932, 0.6869], ["O", 0.8393, 0.7232, 0.6818], ["Ta", 0.1872, 0.8855, 0.4986], ["O", 0.7533, 0.9839, 0.6812], ["O", 0.1784, 0.2184, 0.0516], ["Ta", 0.289, 0.4969, 0.8599], ["O", 0.988, 0.4782, 0.4138], ["O", 0.7361, 0.9393, 0.0877], ["O", 0.5738, 0.4761, 0.3461], ["O", 0.4699, 0.7312, 0.704], ["O", 0.5046, 0.6696, 0.0299], ["O", 0.5863, 0.8764, 0.5681], ["Ta", 0.2131, 0.5182, 0.2005], ["O", 0.8674, 0.6635, 0.2795], ["O", 0.3959, 0.1335, 0.988], ["O", 0.6451, 0.5692, 0.7878], ["Ta", 0.7763, 0.558, 0.6923], ["Ta", 0.4585, 0.8937, 0.6618], ["Si", 0.0388, 0.5775, 0.782], ["O", 0.4665, 0.5282, 0.8635], ["O", 0.2127, 0.8233, 0.0177], ["O", 0.3155, 0.6776, 0.1906], ["O", 0.2775, 0.2503, 0.3727], ["O", 0.7234, 0.2634, 0.1225]]}, "run_times": ["r²SCAN and HSE06 on the channel's crystal in our DFT code (8 atoms): 26 s on 16 vCPUs (Intel Xeon).", "melt, quench and vibrations of the glass with PET-MAD, 6 runs (100 atoms): 1,555 to 1,980 s each on 4 vCPUs (AMD EPYC).", "r²SCAN relaxation of the glass in our DFT code, 6 runs (100 atoms): 198 to 371 s each on 16 vCPUs (AMD EPYC, Intel Xeon).", "levels of the glass in our DFT code, once with HSE06 and twice with dielectric-dependent PBE0, 6 runs (100 atoms): 230 to 503 s each on 16 vCPUs (AMD EPYC, Intel Xeon).", "melt and quench of the insulator on the channel with PET-MAD, 10 runs (211 atoms): 516 to 1,146 s each on 16 vCPUs (AMD EPYC, Intel Xeon).", "r²SCAN relaxation of the stack in our DFT code, 10 runs (211 atoms): 129 to 373 s each on 16 vCPUs (AMD EPYC, Intel Xeon)."]}